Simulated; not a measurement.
{"material": "amorphous Si₇₄Al₁₈B₈ oxynitride with 48% N", "family": "silicate glasses and oxynitrides", "design": {"base": "Si", "second": "B", "second_percent": 8, "third": "Al", "third_percent": 18, "fourth": null, "fourth_percent": 0, "nitrogen": 48}, "nominal_atomic_percent": {"Al": 7.18, "B": 3.19, "N": 28.86, "O": 31.27, "Si": 29.5}, "method": "One cell of this glass, which learned potentials quenched from the melt and DFT then relaxed. One cell's values scatter about the glass's. Springs kept the hot anions from pairing. So fast a quench leaves more disorder than a real glass has, and the composition may really crystallise or unmix. VASP then calculated the cells in r²SCAN+rVV10 at one k-point, without spin. A cell counts as relaxed if no force is over 0.15 eV/Å. A learned potential proposes how the ions follow a strain or a field, and directions in which it slides are pinned. That can leave one cell's modulus a fifth too high. The moduli are Voigt's averages, an upper bound. Neighbours are counted within 1.32 times the cation's usual distance to its three nearest anions, and their means are over the cations. The mean bond length averages each kind of bond's median. The formation energy is from the elements' crystals and molecules, whose runs had their own cutoff and k-meshes, with no correction. The electrons' responses are plain r²SCAN's. The spectrum is of independent electrons on a finer mesh, with the empty bands raised by HSE06's shift. Tauc's line is fitted where α is 30,000 to 200,000 per cm, and no gap is given where it ends well below the cells' lowest transitions. The index is at 633 nm, from ε∞ in a finite field, with that spectrum's dispersion.", "check_against_measurements": {"summary": "Against measurements on dense films and bulk glasses of oxides and oxynitrides, this method's mean error, and its root-mean-square error in a change, were: density 1% low and 5% (45 cases); Young's modulus 18% low and 21% (29 cases); index 1% high and 3% (34 cases); dielectric constant κ 3% low and 37% (76 cases); Tauc gap 13% low and 23% (31 cases, and 1 with no value). Over amorphous materials of all sorts, they were 1% high and 2% for 50 bond lengths, and 1% high and 13% for 53 coordination numbers. No formation energy or thermal conductivity was compared.", "properties": {"density": {"bar": "met", "least_change_taken_as_resolved": "12%"}, "Young's modulus": {"bar": "missed, with an error in a change of 21% (23% among films), against a bar of 11% and 64% for predicting no change", "least_change_taken_as_resolved": "26%"}, "refractive index": {"bar": "missed, with an error in a change of 4.1% among films, against a bar of 3.5% and 19% for predicting no change", "least_change_taken_as_resolved": "7%"}, "dielectric constant κ": {"bar": "missed, with an error in a change of 37% (45% among films), against a bar of 15% and 90% for predicting no change", "least_change_taken_as_resolved": "45%"}, "Tauc gap": {"bar": "missed, with an error in a change of 23%, against a bar of 9% and 39% for predicting no change", "least_change_taken_as_resolved": "26%"}, "mean bond length": {"bar": "missed, with an error in a change of 2.7% among films, against a bar of 2% and 22% for predicting no change", "least_change_taken_as_resolved": "4%"}, "mean coordination number": {"bar": "missed, with an error in a change of 13% (15% among films), against a bar of 10% and 69% for predicting no change", "least_change_taken_as_resolved": "17%"}}}, "caution": "Some of these results are doubtful; see the notes after them.", "atoms_in_the_cell": {"Al": 7, "B": 3, "N": 28, "O": 31, "Si": 29}, "density_g_per_cm3": 2.755, "youngs_modulus_gpa": 150.108, "mean_coordination": 3.974, "mean_bond_length_angstrom": 1.709, "formation_energy_ev_per_atom": -1.969, "static_dielectric_constant": 6.549, "refractive_index": 1.768, "tauc_gap_ev": 5.257, "bulk_modulus_gpa": 93.409, "shear_modulus_gpa": 60.912, "electronic_dielectric_constant": 3.062, "hse06_gap_between_levels_at_gamma_ev": 4.106, "failures": [], "structure_from_the_learned_potential": {"cubic_cell_side_angstrom": 10.527, "positions_angstrom": {"Al": [[9.116, 8.966, 6.384], [2.807, 5.636, 3.738], [8.423, 5.877, 1.357], [6.01, 7.802, 7.89], [4.839, 9.061, 0.207], [1.746, 4.882, 0.622], [1.993, 8.756, 4.188]], "B": [[5.054, 1.325, 0.712], [0.742, 3.947, 8.756], [7.29, 6.505, 6.309]], "N": [[0.103, 6.409, 6.842], [1.998, 8.633, 5.971], [4.577, 6.757, 1.696], [3.077, 8.791, 0.819], [4.716, 5.892, 4.103], [1.966, 0.011, 9.261], [6.461, 8.809, 1.077], [2.636, 7.348, 7.989], [1.873, 4.683, 8.177], [5.911, 5.966, 6.754], [7.806, 2.221, 3.56], [4.643, 0.289, 10.29], [1.788, 4.733, 2.465], [4.738, 8.182, 6.134], [0.914, 6.443, 10.205], [9.635, 7.928, 4.91], [2.773, 5.905, 5.725], [8.855, 2.103, 0.703], [3.22, 5.444, 10.213], [8.075, 4.574, 0.067], [3.738, 8.953, 3.53], [9.54, 4.113, 2.08], [0.686, 9.705, 3.44], [5.717, 2.544, 0.151], [8.9, 10.358, 5.084], [10.238, 1.613, 3.26], [0.514, 3.82, 10.179], [6.292, 4.298, 2.389]], "O": [[2.582, 1.199, 3.601], [4.924, 7.566, 9.523], [7.018, 8.742, 8.955], [0.411, 8.978, 0.496], [2.14, 7.214, 3.117], [0.98, 1.114, 6.998], [4.036, 9.853, 7.82], [7.211, 6.706, 2.534], [8.201, 5.768, 5.689], [1.626, 3.348, 5.874], [4.841, 2.67, 3.905], [6.327, 3.486, 8.039], [10.081, 6.534, 1.923], [6.529, 3.754, 5.347], [9.969, 1.08, 9.085], [4.923, 0.3, 4.741], [4.843, 1.023, 2.039], [1.545, 0.643, 1.318], [8.743, 7.476, 0.197], [4.157, 3.943, 6.626], [10.388, 3.371, 7.886], [6.367, 8.676, 3.972], [9.537, 2.453, 5.724], [4.449, 1.784, 8.304], [7.299, 1.301, 8.976], [10.154, 9.439, 7.722], [7.5, 7.804, 6.74], [10.403, 5.348, 4.333], [8.629, 9.033, 2.632], [8.553, 10.084, 0.032], [5.831, 5.308, 10.475]], "Si": [[0.362, 2.567, 6.583], [4.211, 1.228, 3.542], [0.494, 0.178, 8.251], [7.677, 8.775, 10.403], [9.058, 2.444, 2.368], [6.524, 4.007, 0.638], [4.544, 6.466, 5.664], [5.676, 5.883, 2.717], [3.398, 7.934, 2.227], [0.185, 5.113, 2.79], [9.759, 6.357, 5.451], [1.137, 0.715, 2.903], [1.568, 7.072, 6.608], [4.967, 9.206, 4.606], [3.279, 8.65, 7.073], [2.158, 6.157, 9.092], [1.794, 9.861, 0.366], [6.394, 3.193, 3.806], [9.053, 1.42, 4.575], [10.456, 7.45, 0.481], [9.498, 3.666, 0.325], [9.634, 9.271, 3.928], [4.572, 6.275, 0.021], [5.759, 4.174, 6.705], [8.613, 1.021, 9.936], [7.135, 8.455, 2.569], [2.585, 4.391, 6.671], [5.92, 2.196, 8.967], [3.652, 0.473, 8.927]]}}, "structure_relaxed_by_dft": {"cubic_cell_side_angstrom": 10.506, "positions_angstrom": {"Al": [[9.074, 8.944, 6.378], [2.798, 5.618, 3.73], [8.418, 5.858, 1.349], [5.989, 7.812, 7.87], [4.83, 9.042, 0.202], [1.763, 4.86, 0.624], [1.988, 8.75, 4.188]], "B": [[5.045, 1.324, 0.722], [0.753, 3.937, 8.74], [7.277, 6.495, 6.3]], "N": [[0.098, 6.39, 6.85], [1.992, 8.622, 5.97], [4.568, 6.762, 1.696], [3.063, 8.775, 0.811], [4.706, 5.883, 4.095], [1.958, 0.011, 9.235], [6.449, 8.801, 1.069], [2.64, 7.324, 7.967], [1.883, 4.668, 8.155], [5.898, 5.953, 6.744], [7.774, 2.2, 3.547], [4.636, 0.297, 10.273], [1.792, 4.708, 2.462], [4.733, 8.169, 6.116], [0.936, 6.425, 10.19], [9.61, 7.906, 4.906], [2.761, 5.894, 5.709], [8.838, 2.092, 0.7], [3.237, 5.414, 10.189], [8.076, 4.564, 0.044], [3.725, 8.96, 3.52], [9.513, 4.1, 2.077], [0.682, 9.685, 3.431], [5.694, 2.554, 0.156], [8.873, 10.328, 5.08], [10.208, 1.606, 3.257], [0.533, 3.802, 10.163], [6.291, 4.293, 2.386]], "O": [[2.573, 1.205, 3.599], [4.912, 7.562, 9.494], [7.01, 8.738, 8.929], [0.404, 8.959, 0.484], [2.135, 7.205, 3.133], [0.97, 1.108, 6.969], [4.047, 9.823, 7.822], [7.2, 6.692, 2.519], [8.186, 5.751, 5.681], [1.611, 3.337, 5.848], [4.813, 2.687, 3.896], [6.313, 3.482, 8.031], [10.075, 6.513, 1.911], [6.518, 3.736, 5.341], [9.942, 1.085, 9.051], [4.919, 0.31, 4.752], [4.853, 1.008, 2.053], [1.535, 0.652, 1.313], [8.728, 7.455, 0.191], [4.147, 3.932, 6.604], [10.369, 3.371, 7.87], [6.35, 8.654, 3.959], [9.496, 2.448, 5.718], [4.413, 1.8, 8.291], [7.273, 1.291, 8.96], [10.125, 9.403, 7.713], [7.484, 7.801, 6.72], [10.39, 5.335, 4.33], [8.617, 9.011, 2.624], [8.554, 10.058, 0.032], [5.85, 5.337, 10.481]], "Si": [[0.347, 2.562, 6.565], [4.203, 1.231, 3.545], [0.488, 0.171, 8.226], [7.665, 8.758, 10.379], [9.029, 2.431, 2.365], [6.526, 4.008, 0.629], [4.533, 6.448, 5.659], [5.661, 5.871, 2.707], [3.385, 7.929, 2.225], [0.189, 5.088, 2.79], [9.741, 6.337, 5.451], [1.13, 0.717, 2.901], [1.554, 7.061, 6.595], [4.956, 9.195, 4.598], [3.275, 8.632, 7.063], [2.174, 6.135, 9.073], [1.785, 9.847, 0.362], [6.375, 3.189, 3.797], [9.017, 1.409, 4.573], [10.438, 7.429, 0.465], [9.489, 3.649, 0.31], [9.615, 9.248, 3.924], [4.569, 6.272, 0.023], [5.75, 4.166, 6.694], [8.594, 1.014, 9.912], [7.121, 8.439, 2.557], [2.576, 4.378, 6.64], [5.895, 2.195, 8.957], [3.643, 0.476, 8.913]]}}, "notes_on_the_results": {"known_limit": "Over the 6 cells of amorphous Si₇₄Al₁₈B₈ oxynitride with 48% N, 2 of the 19 B atoms have only two neighbours. The learned potential's fast quench often leaves such atoms, so boron's coordination here, and the properties that depend on it, needn't be a real glass's."}, "run_times": ["melt and quench on the learned potential PET-MAD-S 1.6 (with VASP's single points, to correct its pressure), 6 runs (98 to 103 atoms): 6,176 to 7,464 s each on 4 vCPUs (AMD EPYC).", "r²SCAN+rVV10 relaxation in VASP, 6 runs (98 to 103 atoms): 278 to 331 s each on 16 vCPUs (AMD EPYC).", "r²SCAN response to a field in VASP, 4 runs (98 to 103 atoms): 419 to 1,195 s each on 16 vCPUs (AMD EPYC, Intel Xeon).", "r²SCAN+rVV10 force constants in VASP, 4 runs (98 to 103 atoms): 364 to 573 s each on 16 vCPUs (AMD EPYC, Intel Xeon).", "r²SCAN+rVV10 elastic constants in VASP, 6 runs (98 to 103 atoms): 462 to 901 s each on 16 vCPUs (AMD EPYC, Intel Xeon).", "HSE06 levels in VASP, 4 runs (98 to 103 atoms): 67 to 135 s each on 16 vCPUs (AMD EPYC, Intel Xeon).", "r²SCAN optical spectrum in VASP, 4 runs (98 to 103 atoms): 284 to 501 s each on 16 vCPUs (AMD EPYC, Intel Xeon)."]}